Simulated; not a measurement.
{"material": "amorphous Zr₅₈Hf₂₃Sr₁₉ oxide", "family": "amorphous high-κ oxides", "design": {"base": "Zr", "second": "Sr", "second_percent": 19, "third": "Hf", "third_percent": 23, "fourth": null, "fourth_percent": 0, "nitrogen": 0}, "nominal_atomic_percent": {"Hf": 8.19, "O": 64.41, "Sr": 6.76, "Zr": 20.64}, "method": "One cell of this glass, which learned potentials quenched from the melt and DFT then relaxed. One cell's values scatter about the glass's. Springs kept the hot anions from pairing. So fast a quench leaves more disorder than a real glass has, and the composition may really crystallise or unmix. VASP then calculated the cells in r²SCAN+rVV10 at one k-point, without spin. A cell counts as relaxed if no force is over 0.15 eV/Å. A learned potential proposes how the ions follow a strain or a field, and directions in which it slides are pinned. That can leave one cell's modulus a fifth too high. The moduli are Voigt's averages, an upper bound. Neighbours are counted within 1.32 times the cation's usual distance to its three nearest anions, and their means are over the cations. The mean bond length averages each kind of bond's median. The formation energy is from the elements' crystals and molecules, whose runs had their own cutoff and k-meshes, with no correction. The electrons' responses are plain r²SCAN's. The spectrum is of independent electrons on a finer mesh, with the empty bands raised by HSE06's shift. Tauc's line is fitted where α is 30,000 to 200,000 per cm, and no gap is given where it ends well below the cells' lowest transitions. The index is at 633 nm, from ε∞ in a finite field, with that spectrum's dispersion.", "check_against_measurements": {"summary": "Against measurements on dense films and bulk glasses of oxides and oxynitrides, this method's mean error, and its root-mean-square error in a change, were: density 1% low and 5% (45 cases); Young's modulus 18% low and 21% (29 cases); index 1% high and 3% (34 cases); dielectric constant κ 3% low and 37% (76 cases); Tauc gap 13% low and 23% (31 cases, and 1 with no value). Over amorphous materials of all sorts, they were 1% high and 2% for 50 bond lengths, and 1% high and 13% for 53 coordination numbers. No formation energy or thermal conductivity was compared.", "properties": {"density": {"bar": "met", "least_change_taken_as_resolved": "12%"}, "Young's modulus": {"bar": "missed, with an error in a change of 21% (23% among films), against a bar of 11% and 64% for predicting no change", "least_change_taken_as_resolved": "26%"}, "refractive index": {"bar": "missed, with an error in a change of 4.1% among films, against a bar of 3.5% and 19% for predicting no change", "least_change_taken_as_resolved": "7%"}, "dielectric constant κ": {"bar": "missed, with an error in a change of 37% (45% among films), against a bar of 15% and 90% for predicting no change", "least_change_taken_as_resolved": "57%"}, "Tauc gap": {"bar": "missed, with an error in a change of 23%, against a bar of 9% and 39% for predicting no change", "least_change_taken_as_resolved": "26%"}, "mean bond length": {"bar": "missed, with an error in a change of 2.7% among films, against a bar of 2% and 22% for predicting no change", "least_change_taken_as_resolved": "4%"}, "mean coordination number": {"bar": "missed, with an error in a change of 13% (15% among films), against a bar of 10% and 69% for predicting no change", "least_change_taken_as_resolved": "17%"}}}, "known_limit": "In the comparison with measurements, five of nine films with much La or Zr had a calculated κ of 1.6 to 1.8 times the measured one, though two of LaLuO₃ had a third too little. So a rise in κ that comes from adding either may not be real.", "atoms_in_the_cell": {"Hf": 8, "O": 65, "Sr": 7, "Zr": 21}, "density_g_per_cm3": 6.411, "youngs_modulus_gpa": 131.8, "mean_coordination": 6.889, "mean_bond_length_angstrom": 2.25, "formation_energy_ev_per_atom": -3.658, "static_dielectric_constant": 24.821, "refractive_index": 2.125, "tauc_gap_ev": 5.147, "bulk_modulus_gpa": 132.656, "shear_modulus_gpa": 49.385, "electronic_dielectric_constant": 4.367, "hse06_gap_between_levels_at_gamma_ev": 5.111, "failures": [], "structure_from_the_learned_potential": {"cubic_cell_side_angstrom": 10.918, "positions_angstrom": {"Hf": [[8.684, 2.232, 4.78], [2.454, 6.428, 8.799], [4.924, 8.66, 10.77], [4.897, 8.523, 5.331], [1.071, 9.041, 10.66], [7.6, 3.149, 7.57], [10.382, 0.74, 2.395], [5.067, 0.897, 5.022]], "O": [[3.502, 7.168, 6.735], [9.56, 1.576, 9.272], [5.992, 7.951, 7.019], [7.099, 6.162, 8.63], [2.837, 8.83, 4.998], [6.383, 8.956, 1.379], [4.666, 3.083, 5.221], [5.023, 10.08, 3.943], [9.362, 4.524, 7.706], [4.942, 6.831, 1.013], [10.732, 9.527, 6.831], [2.772, 8.209, 0.522], [9.951, 4.726, 0.396], [10.248, 0.823, 4.53], [8.481, 7.24, 2.563], [4.251, 10.38, 0.834], [1.346, 8.148, 8.785], [9.56, 3.015, 3.102], [8.8, 7.707, 6.487], [5.605, 5.717, 5.705], [7.86, 3.657, 9.583], [4.655, 2.279, 0.622], [4.319, 7.135, 9.299], [1.157, 6.05, 6.922], [6.725, 9.005, 9.703], [5.777, 4.053, 7.937], [10.129, 5.515, 3.212], [7.132, 1.056, 4.309], [7.476, 3.248, 1.284], [4.171, 4.513, 2.154], [5.039, 10.271, 6.471], [10.465, 2.153, 0.742], [9.429, 7.438, 9.014], [7.718, 5.942, 0.372], [1.611, 4.416, 1.869], [0.874, 2.972, 9.175], [7.721, 3.737, 5.65], [2.551, 5.505, 10.699], [6.686, 5.262, 3.125], [4.18, 1.493, 3.169], [8.83, 1.653, 6.754], [0.798, 10.707, 1.169], [0.65, 0.946, 7.342], [10.809, 7.876, 0.845], [2.04, 10.758, 9.801], [4.331, 6.923, 3.619], [0.144, 7.441, 5.022], [0.449, 5.462, 9.227], [4.043, 1.526, 8.507], [2.157, 2.178, 0.278], [10.084, 9.594, 3.004], [2.102, 3.124, 6.647], [4.48, 10.049, 9.228], [8.621, 0.476, 1.415], [3.454, 4.822, 8.078], [6.101, 1.672, 6.973], [10.408, 10.167, 9.703], [6.792, 1.011, 9.921], [2.461, 4.981, 4.373], [3.004, 0.81, 5.551], [1.349, 2.107, 3.303], [7.879, 10.149, 7.541], [1.703, 7.282, 2.905], [10.823, 3.434, 5.494], [6.682, 8.088, 4.387]], "Sr": [[5.687, 4.507, 10.837], [8.073, 5.99, 5.119], [6.146, 0.538, 1.965], [8.522, 9.688, 4.941], [2.617, 10.033, 7.423], [8.625, 9.021, 0.448], [2.83, 9.972, 2.849]], "Zr": [[9.759, 0.13, 7.821], [10.655, 7.641, 7.236], [6.37, 7.341, 2.549], [8.487, 4.892, 1.934], [3.186, 2.734, 2.013], [6.045, 0.016, 8.269], [0.534, 4.061, 3.612], [7.614, 8.085, 8.152], [3.044, 6.334, 1.661], [4.113, 3.032, 7.216], [2.138, 6.921, 5.068], [8.946, 5.484, 9.628], [0.471, 4.125, 7.5], [5.221, 6.096, 7.653], [3.75, 0.864, 10.382], [8.335, 2.018, 10.853], [10.547, 7.644, 2.874], [0.926, 4.176, 10.828], [4.791, 4.835, 4.157], [0.498, 1.14, 10.189], [1.211, 1.619, 5.548]]}}, "structure_relaxed_by_dft": {"cubic_cell_side_angstrom": 10.898, "positions_angstrom": {"Hf": [[8.682, 2.237, 4.775], [2.441, 6.397, 8.822], [4.914, 8.635, 10.751], [4.882, 8.483, 5.326], [1.078, 9.036, 10.635], [7.571, 3.144, 7.547], [10.379, 0.782, 2.385], [5.073, 0.89, 5.02]], "O": [[3.516, 7.145, 6.689], [9.538, 1.57, 9.253], [5.969, 7.953, 7.027], [7.084, 6.146, 8.625], [2.821, 8.821, 4.994], [6.381, 8.951, 1.375], [4.67, 3.084, 5.204], [5.016, 10.052, 3.937], [9.335, 4.541, 7.672], [4.946, 6.82, 1.023], [10.711, 9.517, 6.801], [2.77, 8.168, 0.494], [9.921, 4.713, 0.395], [10.218, 0.81, 4.533], [8.474, 7.248, 2.569], [4.228, 10.349, 0.841], [1.343, 8.127, 8.762], [9.543, 2.99, 3.079], [8.778, 7.706, 6.483], [5.634, 5.721, 5.696], [7.847, 3.659, 9.56], [4.652, 2.282, 0.625], [4.312, 7.114, 9.288], [1.163, 6.038, 6.916], [6.712, 9.017, 9.683], [5.748, 4.042, 7.934], [10.107, 5.497, 3.214], [7.12, 1.055, 4.305], [7.448, 3.245, 1.286], [4.173, 4.503, 2.164], [5.025, 10.248, 6.457], [10.457, 2.173, 0.721], [9.417, 7.436, 9.006], [7.7, 5.949, 0.383], [1.61, 4.384, 1.87], [0.875, 2.967, 9.144], [7.684, 3.732, 5.632], [2.557, 5.466, 10.694], [6.692, 5.245, 3.134], [4.171, 1.48, 3.169], [8.799, 1.658, 6.751], [0.789, 10.696, 1.146], [0.652, 0.948, 7.357], [10.797, 7.871, 0.841], [2.044, 10.726, 9.775], [4.311, 6.882, 3.63], [0.136, 7.419, 5.018], [0.452, 5.442, 9.225], [4.02, 1.511, 8.481], [2.161, 2.166, 0.269], [10.086, 9.594, 2.99], [2.081, 3.12, 6.611], [4.459, 10.017, 9.215], [8.612, 0.493, 1.405], [3.429, 4.817, 8.054], [6.072, 1.671, 6.953], [10.386, 10.144, 9.676], [6.761, 1.029, 9.892], [2.397, 4.95, 4.358], [2.998, 0.819, 5.543], [1.33, 2.068, 3.285], [7.861, 10.124, 7.515], [1.708, 7.28, 2.898], [10.763, 3.398, 5.485], [6.671, 8.063, 4.385]], "Sr": [[5.664, 4.5, 10.787], [8.102, 5.978, 5.119], [6.142, 0.529, 1.967], [8.498, 9.674, 4.919], [2.618, 10.021, 7.414], [8.628, 9.04, 0.446], [2.811, 10.012, 2.886]], "Zr": [[9.729, 0.124, 7.806], [10.646, 7.633, 7.22], [6.381, 7.338, 2.539], [8.478, 4.873, 1.927], [3.182, 2.724, 2.011], [6.024, 10.892, 8.251], [0.548, 4.06, 3.619], [7.601, 8.067, 8.143], [3.045, 6.321, 1.668], [4.088, 3.017, 7.194], [2.138, 6.9, 5.056], [8.93, 5.483, 9.608], [0.464, 4.123, 7.478], [5.205, 6.083, 7.636], [3.755, 0.86, 10.365], [8.318, 2.023, 10.829], [10.536, 7.646, 2.869], [0.912, 4.14, 10.822], [4.858, 4.817, 4.14], [0.507, 1.137, 10.141], [1.189, 1.599, 5.544]]}}, "run_times": ["melt and quench on the learned potential PET-MAD-S 1.6 (with VASP's single points, to correct its pressure), 6 runs (99 to 101 atoms): 6,477 to 11,753 s each on 4 vCPUs (AMD EPYC).", "r²SCAN+rVV10 relaxation in VASP, 6 runs (99 to 101 atoms): 323 to 3,566 s each on 16 vCPUs (AMD EPYC, Intel Xeon).", "r²SCAN response to a field in VASP, 4 runs (99 to 101 atoms): 1,169 to 3,032 s each on 16 vCPUs (AMD EPYC, Intel Xeon).", "r²SCAN+rVV10 force constants in VASP, 4 runs (99 to 101 atoms): 620 to 1,246 s each on 16 vCPUs (AMD EPYC, Intel Xeon).", "r²SCAN+rVV10 elastic constants in VASP, 5 runs (99 to 101 atoms): 1,010 to 2,084 s each on 16 vCPUs (AMD EPYC, Intel Xeon).", "HSE06 levels in VASP, 4 runs (99 to 101 atoms): 384 to 724 s each on 16 vCPUs (AMD EPYC).", "r²SCAN optical spectrum in VASP, 4 runs (99 to 101 atoms): 517 to 1,488 s each on 16 vCPUs (AMD EPYC, Intel Xeon).", "r²SCAN+rVV10 elastic constants in VASP, with no result: 1,451 s on 16 vCPUs (Intel Xeon)."]}